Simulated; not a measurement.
{"subject": "Segregation of Th to the coincidence interface of Ir(111) with Ti(0001)", "series": ["Guests at the coincidence interface of Ir(111) with Ti(0001), in which the guest changes", "Th at the interfaces of Ir (fcc), in which the other material or the faces that meet changes"], "method": "Plane-wave PAW r²SCAN, at a cutoff of 570 eV, with no spin–orbit coupling, zero-point energy or entropy. The periodic cell has 148 sites and one guest for every 1.02 nm² of the interface, 10.9 Å from its images. Its size is fixed, and its second interface, whose atoms are held, is 13.3 Å away across the Ir. The learned potential PET-MAD proposed forms at the interface from 27 starts. r²SCAN relaxed 8 of those forms, mostly the likeliest to be lowest. The perfect crystal, in a cell of 108 sites, was searched likewise. The starts had the guest both on sites and in holes, and an atom that it replaces goes to the perfect crystal. A guest beside a vacancy wasn't tried, and a large one may lie lower there. Nor was it tried on the sites of the Ti or inside that, where it may lie lower. Relaxations ran to 0.015 eV/Å, looser than the program's default, on 4 k-points with a Gaussian smearing of 0.25 eV. Each energy is a single point on 25 k-points, at a smearing of 0.15 eV, with a search for lower electronic states, extrapolated to no smearing. In those the program solves a few k-points and interpolates to the rest, which isn't its default, and the search's trials take a coarser mesh. The other cells' meshes are about as dense. The other methods are such single points on r²SCAN's lowest structures, scaled to their own volume of Ir: PBEsol (330 eV, lengths × 0.9959) and RPBE (330 eV, lengths × 1.011). Neighbours are an element's atoms up to 1.25 times as far as its nearest. A Bader charge is left out where the program warned that the basins are ill-defined. A segregation energy is a form's energy less that of the guest's lowest form in the perfect crystal, so a negative one means that the interface binds it. Whether the guest would dissolve or precipitate isn't tested.", "known_errors": "In our tests on 6 cases at interfaces, twice the area moved the lowest segregation energy by 0.04 eV on average (8% of the mean size, and at most 0.11 eV), and the change in the work of separation by 0.07 eV on average (8% of the mean size, and at most 0.18 eV). Harder searches on other potentials found a form over 0.05 eV lower, in the bulk or at the interface, in none of 20 random cases, and on the faces in 4 of 20. None of those tests had a compound wire or SiO2. ", "lab_check": "Too few measurements could be compared to pass or fail our segregation energies at interfaces. Against the only one, a loosely measured enthalpy at Al's interface with Al₂O₃, r²SCAN bound the guest too weakly, by 57% of the measured size.", "clean_interface": {"method": "r²SCAN", "surface_cells_of_wire_and_partner": [16, 13], "angle_between_their_shortest_lattice_vectors_deg": 13.9, "wire_strain_percent": 0, "partner_principal_strains_percent": [2.7, 2.7], "wire_thickness_A": 13.3, "partner_thickness_A": 9.0, "wire_atoms_in_a_full_layer": 16, "wire_atoms_added_at_the_interface": 0, "wires_outer_layers": [{"atoms": 16, "spacing_from_the_partners_first_layer_A": 2.14}], "pairs_across_the_interface": {"Ir-Ti": {"shortest_A": 2.37, "within_3.61_A": {"pairs_per_nm2": 46.9, "mean_A": 2.82}}}, "work_of_separation_J_m2": 5.67, "work_of_parting_one_layer_within_the_wire_J_m2": 3.47, "found_by": "learned potentials' searches over translations and the number of the wire's atoms, with the lowest forms relaxed in r²SCAN. The orientation and termination were chosen, and the interface was kept sharp."}, "doubts": ["Some of these results are doubtful; see the notes after them."], "in_the_perfect_crystal": [{"form": "in place of Ir", "r²SCAN": {"site_without_the_guest": {"neighbours": "12 Ir at a mean 2.72 Å", "Voronoi_volume_A3": 14.2}, "guest_to_neighbours_A": {"Ir": [2.81, 2.81, 2.81, 2.81, 2.81, 2.81, 2.81, 2.81, 2.81, 2.81, 2.81, 2.81]}, "guest_Voronoi_volume_A3": 15.7, "largest_move_of_the_host_A": 0.09, "guest_Bader_charge_e": 1.69, "guest_Hirshfeld_moment_muB": 0.0}, "PBEsol": {"guest_Hirshfeld_moment_muB": 0.0}, "RPBE": {"guest_Hirshfeld_moment_muB": 0.0}}], "at_the_interface": [{"form": "in place of Ir, 3.3 Å from the plane", "such_places_per_nm2": 2.93, "r²SCAN": {"site_without_the_guest": {"neighbours": "12 Ir at a mean 2.74 Å", "Voronoi_volume_A3": 14.5}, "guest_to_neighbours_A": {"Ir": [2.8, 2.81, 2.82, 2.82, 2.82, 2.83, 2.84, 2.86, 2.89, 2.97, 2.98, 3.0]}, "guest_Voronoi_volume_A3": 16.7, "largest_move_of_the_host_A": 0.33, "guest_Bader_charge_e": 1.72, "guest_Hirshfeld_moment_muB": 0.0, "segregation_energy_eV": -0.9}, "PBEsol": {"guest_Hirshfeld_moment_muB": 0.0}, "RPBE": {"guest_Hirshfeld_moment_muB": 0.0}}, {"form": "in place of Ir, 3.3 Å from the plane", "such_places_per_nm2": 2.93, "r²SCAN": {"site_without_the_guest": {"neighbours": "12 Ir at a mean 2.73 Å", "Voronoi_volume_A3": 14.4}, "guest_to_neighbours_A": {"Ir": [2.8, 2.8, 2.81, 2.81, 2.81, 2.83, 2.83, 2.85, 2.88, 2.96, 2.98, 2.98]}, "guest_Voronoi_volume_A3": 16.5, "largest_move_of_the_host_A": 0.31, "guest_Bader_charge_e": 1.7, "guest_Hirshfeld_moment_muB": 0.0, "segregation_energy_eV": -0.85}}, {"form": "in place of Ir, 3.3 Å from the plane", "such_places_per_nm2": 2.93, "r²SCAN": {"site_without_the_guest": {"neighbours": "12 Ir at a mean 2.73 Å", "Voronoi_volume_A3": 14.4}, "guest_to_neighbours_A": {"Ir": [2.8, 2.81, 2.82, 2.82, 2.84, 2.84, 2.85, 2.87, 2.87, 2.97, 2.98, 2.98]}, "guest_Voronoi_volume_A3": 16.7, "largest_move_of_the_host_A": 0.36, "guest_Bader_charge_e": 1.72, "guest_Hirshfeld_moment_muB": 0.0, "segregation_energy_eV": -0.75}}, {"form": "in place of Ir, 3.4 Å from the plane", "such_places_per_nm2": 2.93, "r²SCAN": {"site_without_the_guest": {"neighbours": "12 Ir at a mean 2.73 Å", "Voronoi_volume_A3": 14.3}, "guest_to_neighbours_A": {"Ir": [2.81, 2.82, 2.82, 2.82, 2.83, 2.83, 2.83, 2.85, 2.91, 2.96, 2.97, 2.99, 3.51]}, "guest_Voronoi_volume_A3": 16.7, "largest_move_of_the_host_A": 0.43, "guest_Bader_charge_e": 1.72, "guest_Hirshfeld_moment_muB": 0.0, "segregation_energy_eV": -0.72}}, {"form": "in place of Ir, 3.4 Å from the plane", "such_places_per_nm2": 2.93, "r²SCAN": {"site_without_the_guest": {"neighbours": "12 Ir at a mean 2.73 Å", "Voronoi_volume_A3": 14.3}, "guest_to_neighbours_A": {"Ir": [2.79, 2.8, 2.81, 2.82, 2.83, 2.83, 2.84, 2.86, 2.91, 2.95, 2.98, 2.99]}, "guest_Voronoi_volume_A3": 16.6, "largest_move_of_the_host_A": 0.41, "guest_Bader_charge_e": 1.71, "guest_Hirshfeld_moment_muB": 0.0, "segregation_energy_eV": -0.71}}, {"form": "in place of Ir, 3.4 Å from the plane (the tightest site)", "such_places_per_nm2": 0.98, "r²SCAN": {"site_without_the_guest": {"neighbours": "12 Ir at a mean 2.71 Å", "Voronoi_volume_A3": 14.1}, "guest_to_neighbours_A": {"Ir": [2.81, 2.82, 2.82, 2.83, 2.83, 2.83, 2.83, 2.84, 2.84, 2.96, 2.96, 2.96]}, "guest_Voronoi_volume_A3": 16.5, "largest_move_of_the_host_A": 0.4, "guest_Bader_charge_e": 1.71, "guest_Hirshfeld_moment_muB": 0.0, "segregation_energy_eV": -0.36}}, {"form": "in place of Ir, 1.0 Å from the plane (the roomiest site)", "such_places_per_nm2": 2.93, "r²SCAN": {"site_without_the_guest": {"neighbours": "3 Ti at a mean 2.77 Å and 9 Ir at a mean 2.75 Å", "Voronoi_volume_A3": 14.6}, "guest_to_neighbours_A": {"Ti": [2.61, 2.99, 3.22], "Ir": [2.77, 2.8, 2.82, 2.82, 2.86, 2.87, 2.97, 3.02, 3.03]}, "guest_Voronoi_volume_A3": 17.1, "largest_move_of_the_host_A": 0.59, "guest_Hirshfeld_moment_muB": 0.0, "segregation_energy_eV": 0.66}}], "lowest_form": {"segregation_energy_eV": {"r²SCAN": -0.9, "PBEsol": -0.93, "RPBE": -0.78}, "agreement": "The methods agree on the sign. In r²SCAN, PBEsol and RPBE the interface binds the guest. They span 0.15 eV, or 16% of the largest."}, "cohesion": {"method": "The cell is parted between its two materials by 13 Å of vacuum, with a dipole correction, and relaxed. The change in the work of separation is the guest's energy on the faces less that in its lowest form at the interface (Rice and Wang's measure), so a positive one strengthens it and a negative one embrittles it. This is ideal brittle parting, with no plasticity, and it matters only as far as the guest gathers there. r²SCAN relaxed 4 of the potential's forms on the faces. The two materials stay joined at the cell's second interface.", "lab_check": "This sort missed its lab check, of the sign of a guest's effect on adhesion. With the guest in the lowest form that counted on either face, r²SCAN (in some cases r²SCAN+rVV10) had the right sign in 12 of 13 cases where it lowers a measured adhesion, and in 6 of 11 where it raises one (3 of 11 before we found values on oxides' faces unsound, and stopped counting them). With the guest kept on the wire's face those were 9 of 13 and 9 of 11. Most of the measurements are loose, and a bare face can be far more reactive than a real one.", "doubts": ["Some of these results are doubtful; see the notes after them."], "with_the_guest_on_the_face_of_the_wire": {"form": "in place of Ir, 0.9 Å beyond the outermost plane of the face of Ir", "r²SCAN": {"site_without_the_guest": {"neighbours": "9 Ir at a mean 2.71 Å"}, "guest_off_that_site_A": 0.95, "guest_to_neighbours_A": {"Ir": [2.94, 2.94, 2.94, 2.94, 2.94, 2.94, 3.42, 3.43, 3.43]}, "largest_move_of_the_host_A": 0.08, "guest_Bader_charge_e": 1.88, "guest_Hirshfeld_moment_muB": 0.0, "change_in_work_function_eV": -0.95, "segregation_energy_eV": -4.47}, "PBEsol": {"guest_Hirshfeld_moment_muB": 0.0}, "RPBE": {"guest_Hirshfeld_moment_muB": 0.0}, "change_in_work_of_separation_eV_per_guest": {"r²SCAN": -3.56, "PBEsol": -3.35, "RPBE": -3.07}}, "with_the_guest_on_the_face_of_the_other_material": {"form": "added, 2.1 Å beyond the outermost plane of the face of Ti", "r²SCAN": {"guest_to_neighbours_A": {"Ti": [2.63, 3.22, 3.22]}, "largest_move_of_the_host_A": 0.48, "guest_Hirshfeld_moment_muB": 0.27, "change_in_work_function_eV": -0.57}, "PBEsol": {"guest_Hirshfeld_moment_muB": 0.09}, "RPBE": {"guest_Hirshfeld_moment_muB": 0.05}}, "notes_on_the_results": {"doubts": ["In r²SCAN, PBEsol and RPBE, on the faces, the cell without the guest is magnetic, and the guest can change its moments.", "The clean Ir parts more easily within itself, so this isn't where the joint would break, and its own atoms may also gain by staying on the other face."]}}, "structure": {"about": "The lowest form at the interface, relaxed in r²SCAN, in Å, from the guest outwards. The interface is normal to z.", "cell": [[10.875, 0.0, 0.0], [-5.437, 9.418, 0.0], [-5.437, 3.139, 22.324]], "atoms": "Th 0.00 0.00 0.00; Ir -1.42 -2.39 -0.31; Ir -1.42 2.41 -0.34; Ir 1.39 2.43 -0.32; Ir 1.45 -2.39 -0.35; Ir -0.07 1.61 2.32; Ir 2.81 0.02 -0.28; Ir -2.82 0.02 -0.29; Ir -1.47 -0.77 2.34; Ir 1.54 -0.82 2.30; Ir 0.00 -1.55 -2.54; Ir 1.37 0.81 -2.52; Ir -1.38 0.81 -2.54; Ir 0.04 -3.01 1.96; Ir 2.71 1.59 2.08; Ir -2.78 1.59 2.03; Ir 2.73 -1.53 -2.51; Ir -2.71 -1.54 -2.51; Ir 0.00 3.13 -2.51; Ti 0.13 -0.76 4.31; Ir -1.42 3.90 1.87; Ir 1.29 3.89 2.03; Ir -2.72 -3.07 2.04; Ir -4.07 -0.79 2.01; Ir 2.80 -3.13 1.90; Ir -0.03 -4.66 -0.31; Ir 4.17 -0.74 2.06; Ir 4.06 2.39 -0.27; Ir 4.12 -2.32 -0.30; Ir -4.11 2.40 -0.29; Ti -1.79 1.36 4.28; Ir 1.34 -3.89 -2.53; Ir -1.37 -3.90 -2.52; Ir 4.08 0.82 -2.51; Ir 2.72 3.16 -2.51; Ir -4.09 0.82 -2.52; Ir -2.74 3.16 -2.53; Ti 1.18 2.16 4.29; Ir 1.36 -0.74 -4.73; Ir -1.37 -0.75 -4.73; Ir -0.01 1.60 -4.73; Ti 3.05 -0.06 4.25; Ti -2.78 -1.60 4.28; Ir 2.71 -4.69 -0.34; Ir 5.43 0.04 -0.25; Ti 2.06 -2.99 4.17; Ti -0.67 -3.87 4.11; Ir 0.00 -3.11 -4.76; Ir 2.73 1.61 -4.76; Ir -2.76 1.60 -4.76; Ir -5.45 1.70 2.02; Ir -4.10 4.05 1.90; Ti -0.88 4.38 4.13; Ir 4.08 -3.90 -2.52; Ir 5.45 -1.54 -2.51; Ir 2.72 -3.11 -4.71; Ir -2.72 -3.11 -4.73; Ir 4.07 -0.76 -4.72; Ir -1.36 3.94 -4.71; Ir -4.09 -0.77 -4.73; Ir 1.37 3.94 -4.72; Ti -4.83 0.51 4.12; Ti -3.90 3.29 4.14; Ir 5.48 -3.18 1.97; Ti 1.43 0.40 6.51; Ti -1.53 -0.34 6.55; Ir -5.45 3.17 -2.50; Ti 5.05 -2.20 4.14; Ir -0.02 0.03 -6.94; Ti 0.57 -2.53 6.47; Ti -0.63 2.60 6.45; Ir 6.80 -2.36 -0.28; Ir 5.43 -4.72 -0.31; Ir -5.46 1.59 -4.72; Ir -4.09 3.95 -4.71; Ir 1.37 -2.29 -6.92; Ir -1.36 -2.31 -6.95; Ir -1.41 2.37 -6.92; Ir 1.34 2.36 -6.95; Ir 2.73 0.02 -6.95; Ir -2.74 0.01 -6.95; Ti 3.51 -1.85 6.42; Ti -2.25 -3.25 6.47; Ti -3.61 1.76 6.45; Ti 2.38 3.33 6.45; Ir 5.45 -3.13 -4.72; Ti -4.46 -1.10 6.47; Ir -6.84 4.02 2.03; Ir 6.79 -3.90 -2.51; Ir 0.00 -4.64 -6.93; Ti -2.69 4.69 6.36; Ir 4.11 -2.36 -6.92; Ir 4.06 2.39 -6.95; Ir -4.12 2.37 -6.92; Ti 0.29 5.46 6.41; Ti -6.84 2.69 4.16; Ir 2.71 -4.68 -6.88; Ti 0.15 -0.82 8.75; Ir 5.44 0.00 -6.95; Ti -1.88 1.44 8.72; Ti 1.04 2.14 8.74; Ir -6.80 3.96 -4.72; Ti -6.47 1.08 6.42; Ti 3.10 -0.14 8.74; Ti -2.74 -1.56 8.78; Ir 0.03 -1.47 -9.24; Ir 1.39 0.81 -9.23; Ir -1.46 0.84 -9.23; Ti -5.59 4.01 6.39; Ir 8.14 -4.70 -0.26; Ti 2.25 -3.02 8.68; Ir -0.04 3.08 -9.20; Ir 2.80 -1.54 -9.20; Ti -1.04 4.30 8.68; Ir -2.73 -1.55 -9.26; Ir 1.42 -3.84 -9.11; Ti -4.80 0.57 8.74; Ir 5.46 -4.71 -6.92; Ir 6.81 -2.34 -6.94; Ir -2.82 3.19 -9.11; Ir -1.29 -3.84 -9.23; Ir 2.70 3.13 -9.23; Ir 4.05 0.84 -9.23; Ti -3.96 3.50 8.67; Ir -4.17 0.80 -9.24; Ti 5.15 -2.31 8.70; Ir 4.09 -3.99 -9.11; Ir 5.45 -1.64 -9.23; Ti -8.88 4.99 4.13; Ti 1.41 0.51 10.97; Ti -1.56 -0.11 10.98; Ir -5.50 3.23 -9.20; Ti 0.64 -2.33 10.98; Ti -0.63 2.67 11.00; Ti -6.84 2.78 8.73; Ti 3.44 -1.84 11.00; Ir 8.16 -4.67 -6.94; Ti -3.73 1.76 10.98; Ti -4.55 -1.25 10.98; Ti -6.03 5.64 8.71; Ir 6.83 -3.97 -9.24; Ti 0.35 5.35 10.98; Ti -2.73 4.73 10.93; Ti -6.58 1.00 10.97; Ti -5.56 3.94 11.00; Ti -8.97 5.01 8.73; Ti -8.45 3.26 10.97; Ti -7.50 6.14 10.98"}, "notes_on_the_results": {"doubts": ["Some forms at the interface were set aside, since their host stayed below the clean cell's energy without the guest. So that cell isn't its own lowest form."]}, "run_times": ["relaxations with the learned potential PET-MAD, which propose the guest's sites, 3 runs (108 to 148 atoms): 124 to 485 s each on 16 vCPUs (AMD EPYC, Intel Xeon).", "r²SCAN relaxation, 4 runs (108 to 109 atoms): 135 to 520 s each on 8 vCPUs (AMD EPYC).", "r²SCAN single point, with a search for lower electronic states, in the DFT code, 2 runs (108 atoms): 302 to 308 s each on 16 vCPUs (AMD EPYC).", "PBEsol stresses of the perfect crystal, for its lattice, in the DFT code (1 atoms): 5 s on 16 vCPUs (AMD EPYC).", "PBEsol single point, with a search for lower electronic states, in the DFT code, 2 runs (108 atoms): 139 to 169 s each on 8 vCPUs (AMD EPYC).", "RPBE stresses of the perfect crystal, for its lattice, in the DFT code (1 atoms): 5 s on 16 vCPUs (AMD EPYC).", "RPBE single point, with a search for lower electronic states, in the DFT code, 2 runs (108 atoms): 145 to 184 s each on 8 vCPUs (AMD EPYC).", "r²SCAN relaxation, 6 runs (148 atoms): 14 to 53 s each on one H200.", "r²SCAN relaxation, 10 runs (148 to 149 atoms): 418 to 1,568 s each on 16 vCPUs (AMD EPYC, Intel Xeon).", "r²SCAN single point, with a search for lower electronic states, in the DFT code, 11 runs (148 atoms): 78 to 137 s each on one H200.", "PBEsol single point, with a search for lower electronic states, in the DFT code, 5 runs (148 atoms): 33 to 44 s each on one H200.", "RPBE single point, with a search for lower electronic states, in the DFT code, 5 runs (148 atoms): 31 to 49 s each on one H200.", "r²SCAN relaxation, 4 runs (148 to 149 atoms): 1,270 to 2,497 s each on 32 vCPUs (Intel Xeon).", "r²SCAN single point, with a search for lower electronic states, in the DFT code (149 atoms): 3,282 s on 32 vCPUs (Intel Xeon).", "PBEsol single point, with a search for lower electronic states, in the DFT code (149 atoms): 37 s on one H100.", "RPBE single point, with a search for lower electronic states, in the DFT code (149 atoms): 33 s on one H100."]}